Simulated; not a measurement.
{"formula": "CaFeTa2N4", "space_group": "Cmcm", "property": "electric field gradients and quadrupole couplings", "method": {"name": "r²SCAN", "program": "dft", "known_error": "In our tests on 74 crystals, none a known magnet or with a U, 83 quadrupole couplings lay typically 10% from the measured ones, but small ones can be far off, and in four salts with nearly degenerate d orbitals Fe's Mössbauer splittings were mostly 1.6 to 3 times too large."}, "notes": ["The gradients are for atoms at rest. Vzz is the tensor's principal value of largest size. A coupling is the size of eQVzz/h, for the isotope's tabulated quadrupole moment Q (Stone, IAEA, INDC(NDS)-0833, 2021). A site's number counts its element's sites in the structure's order.", "Spin–orbit coupling is left out, which can move the gradients at and beside Ta. In our tests it moved some heavy elements' by next to nothing, and Bi's in Bi₂Se₃ by over half.", "The gradients are those of the magnetic state, whose order, uneven filling of the orbitals or slight distortion can give a site a gradient or an asymmetry that the structure's symmetry forbids. Where it makes a site's atoms differ, the largest is given. An NQR line leaves out the hyperfine field of that order, which would split it.", "The remaining notes are on the crystal's structure and ground state.", "r²SCAN can give a metal moments that are too large, or that the real one lacks, and can choose the wrong order.", "r²SCAN puts the magnetic metals Cr, Fe and Co too low in energy beside many of their compounds, so this crystal's energy above the hull may be too high."], "caution": "Some of these results are doubtful; see the notes after them.", "structure": {"cell": {"a": 3.097, "b": 10.681, "c": 10.786}, "sites": [["Ca", "4c", 0, 0.1093, 0.25], ["Fe", "4c", 0, 0.8426, 0.25], ["Ta", "8f", 0, 0.3694, 0.0534], ["N", "4a", 0, 0, 0], ["N", "4c", 0, 0.4447, 0.25], ["N", "8f", 0, 0.2705, 0.6088]], "relaxed_in": "r²SCAN", "starting_structure": "a calculated one from the Alexandria database"}, "values": {"sites": {"Ca": {"Vzz_1e21_V_per_m2": 2.99, "asymmetry": 0.14, "isotope": "43Ca", "quadrupole_coupling_size_MHz": 2.95, "highest_NQR_line_MHz": 0.632}, "Fe": {"Vzz_1e21_V_per_m2": -3.27, "asymmetry": 0.86}, "Ta": {"Vzz_1e21_V_per_m2": -5.78, "asymmetry": 0.93, "isotope": "181Ta", "quadrupole_coupling_size_MHz": 443, "highest_NQR_line_MHz": 86.2}, "N1": {"Vzz_1e21_V_per_m2": -0.99, "asymmetry": 0.97, "Vzz_axis": "at 82° to its shortest bond (to Ta)", "isotope": "14N", "quadrupole_coupling_size_MHz": 0.489, "highest_NQR_line_MHz": 0.485}, "N2": {"Vzz_1e21_V_per_m2": 1.05, "asymmetry": 0.18, "Vzz_axis": "along a", "isotope": "14N", "quadrupole_coupling_size_MHz": 0.518, "highest_NQR_line_MHz": 0.412}, "N3": {"Vzz_1e21_V_per_m2": 0.44, "asymmetry": 0.65, "Vzz_axis": "towards a neighbouring Fe", "isotope": "14N", "quadrupole_coupling_size_MHz": 0.218, "highest_NQR_line_MHz": 0.199}}}, "ground_state": {"method": "r²SCAN", "program": "dft", "energy_above_hull_meV_per_atom": 123, "magnetic_order": "antiferromagnetic"}, "notes_on_the_results": {"notes": ["By Löwdin's projections, N1's p orbital along the axis of Vzz holds 1.45 electrons, and the two across it 1.40 each on average; N2's p orbital along the axis of Vzz holds 1.39 electrons, and the two across it 1.45 each on average; N3's p orbital along the axis of Vzz holds 1.41 electrons, and the two across it 1.44 each on average. These counts move charge from anions to cations, so they compare only between sites with like neighbours, and to about 0.03 electron. In our tests an imbalance of under 0.2 electron followed the gradient poorly.", "At Ca, Fe and Ta, a coarser mesh of k-points may change the gradient by up to a quarter, or by 0.04 × 10²¹ V/m² where it is small.", "Where the asymmetry is near 1, Vzz's sign and axis say little.", "The remaining notes are on the crystal's structure and ground state.", "In its magnetic order, a distortion shifts atoms by up to 0.01 Å, which is averaged out in the structure that is given.", "The ground state's bands, in r²SCAN, touch or overlap only slightly, and that functional can close a real gap."]}, "run_times": {"this_property": ["r²SCAN single point with electric field gradients, 2 runs (32 atoms, spin-polarised): 55 s (168 k-points) and 68 s (288 k-points) on 16 vCPUs (AMD EPYC).", "r²SCAN single point (32 atoms, 320 k-points, spin-polarised): 1.8 min on 16 vCPUs (AMD EPYC).", "Together these used 61 vCPU-minutes."]}}